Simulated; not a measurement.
{"formula": "TiSnO4", "space_group": "Cmmm", "property": "Bader charges", "method": {"name": "r²SCAN, with Bader's analysis of the density", "program": "our DFT code", "known_error": "In our tests on over 100 crystals, our DFT code's and VASP's mean charges of an element differed by 0.01 e in the median, and by about 0.3 e at most, in perchlorates, where our DFT code's match a calculation with all the electrons."}, "notes": ["A Bader charge is not an oxidation state: in a salt it's usually smaller, and in an alloy it also counts how the atoms share the space.", "Our own script averages the atoms' charges, and gives any maximum of the density on a bond between two like atoms of a non-metal or metalloid to those atoms.", "The values leave out spin–orbit coupling.", "The remaining notes are on the crystal's structure and ground state.", "The gap in r²SCAN is typically 20 to 30% too narrow, by our tests."], "values": {"mean_charges_e": {"Ti": 2.4, "Sn": 2.62, "O": -1.25}, "mean_basin_volumes_Å3": {"Ti": 7.0, "Sn": 9.7, "O": 12.7}}, "structure": {"cell": {"a": 6.619, "b": 6.643, "c": 3.071}, "sites": [["Ti", "2a", 0, 0, 0], ["Sn", "2c", 0.5, 0, 0.5], ["O", "4g", 0.2969, 0, 0], ["O", "4j", 0, 0.1871, 0.5]], "relaxed_in": "r²SCAN", "starting_structure": "a calculated one from the Materials Project"}, "ground_state": {"method": "r²SCAN", "program": "our DFT code", "energy_above_hull_meV_per_atom": 25, "magnetic_order": "none"}, "run_times": {"this_property": ["Our DFT code, r²SCAN single point with Bader charges (6 atoms, 512 k-points): 6 s on 4 vCPUs (AMD EPYC)."]}}